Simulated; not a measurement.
{"formula": "ZnSnO3", "space_group": "R-3", "property": "point defect", "of": {"defect": "Sb on Sn's site"}, "method": {"name": "HSE06 supercell at one k-point, with the atoms held where r²SCAN left them after a search in PBEsol, and corrected for its size", "program": "VASP 6.6.1, with our DFT code for the band gap and the permittivities, and pydefect 0.10.1 for the correction", "known_error": "Twenty donors' levels were 0.13 eV from measured ones on average, but the eight deeper than 0.1 eV were 0.3 off and the worst 1.2."}, "notes": ["Charges from +1 to −1 were calculated, in a supercell of 80 atoms whose images lie 10.6 Å apart. There, at one mean-value k-point, away from Γ, VASP relaxed eleven defect structures with PBEsol, and then, with r²SCAN, the best at each charge that the defect held. A relaxation stops, often at its first step in the second functional, once it is predicted to gain under 4 meV more in the first or 8 meV in the second, and that gain is counted. One that runs out of steps may have up to 50 meV left. The size correction (after Kumagai and Oba) uses a static permittivity of 11.8 to 17.7 by axis.", "Only the nearest neighbours are listed, so longer bonds may be left out.", "The remaining notes are on the crystal's structure and ground state.", "A real form can lie above another if it is made at high pressure or temperature. DFT can also misrank two forms, as r²SCAN puts rutile above anatase, and hcp Co above bcc.", "The gap of an oxide of Zn, Cd, In or tetravalent Sn in r²SCAN is often half the real one."], "caution": "Some of these results are doubtful; see the notes after them.", "values": {"host_band_gap_eV": 3.35, "stable_charges": [1, 0], "transition_levels": [{"charges": "+1/0", "above_valence_band_eV": 3.34, "below_conduction_band_eV": 0.02, "kind": "shallow donor"}]}, "structure": {"cell": {"a": 5.3, "c": 14.058}, "sites": [["Zn", "6c", 0, 0, 0.1351], ["Sn", "6c", 0, 0, 0.3503], ["O", "18f", 0.0074, 0.3061, 0.2519]], "relaxed_in": "r²SCAN", "starting_structure": "a calculated one from the Materials Project"}, "ground_state": {"method": "r²SCAN", "program": "our DFT code", "energy_above_hull_meV_per_atom": 55, "magnetic_order": "none"}, "notes_on_the_results": {"notes": ["VASP then ran HSE06 on two of the defect's structures and on the perfect cell, with the atoms held. Those are the states that were stable in r²SCAN or might become so, and the hybrid hasn't tested any other charge. The valence-band top is the perfect cell's highest level, moved by r²SCAN's step from its k-point to the true top, and the gap of 3.4 eV is HSE06's by our DFT code. These values leave out spin–orbit coupling, which hardly changes the ground state's gap.", "As the Fermi level rises through the gap, the defect's charge goes from +1 to 0. (+1/0) is shallow: no deeper state of its electron was found, and a hydrogen-like model with a calculated band mass of 0.23 free-electron masses binds it by roughly 0.017 eV. No negative state was found to be stable in the gap.", "Counting from the valence-band top, the study from r²SCAN's energies, in the same gap, has (+1/0) shallow, about 0.017 eV from the conduction-band bottom by a hydrogen-like model.", "At a charge of +1, it has 6 O at 1.97 to 2.03 Å, where Sn had 6 O at 2.04 to 2.12 Å.", "In HSE06 some of the charge is in a band at a charge of 0, so that state is left out.", "These further numbers aren't settled. A state at a charge of 0 isn't counted, since some of the charge is in a band. If it is counted, then by HSE06's own states, at +1 and 0, (+1/0) lies 0.80 eV inside the conduction band. The energy of so spread an electron depends on the cell. At its one k-point, the perfect crystal's lowest empty level lies 1.10 eV above the conduction-band bottom, and the electron gains up to 0.14 eV by exchange with itself.", "A shallow level's depth isn't the hybrid's own, since the model takes its mass and permittivity from the study in r²SCAN. HSE06 often makes so wide a gap too narrow, by a few tenths of an eV or, in the widest, by over 2 eV, so levels may lie further from one edge or both than is given, and one just inside the true gap may be missed.", "The remaining notes are on the crystal's structure and ground state.", "Another structure of this formula, one from the Materials Project in space group R3c, lies 23 meV per atom below the crystal."]}, "run_times": {"this_property": ["Our DFT code, r²SCAN single point (10 atoms, 98 k-points): 5 s on 4 vCPUs (AMD EPYC).", "Our DFT code, HSE06 single point with band energies (10 atoms, 98 k-points, bands at 1 k-point): 27 s on 16 vCPUs (AMD EPYC).", "Our DFT code, r²SCAN single point with band energies (10 atoms, 196 k-points, bands at 4 k-points): 8 s on 4 vCPUs (AMD EPYC).", "Our DFT code, r²SCAN DFPT Γ-point phonons, permittivity and Born charges with their ground state (10 atoms, 5×5×5 k-mesh, further k-points of its own for the field's response): 19 s on 16 vCPUs (AMD EPYC).", "pydefect, finite-size charge corrections, 14 runs: 2 to 4 s each on 4 vCPUs, summing to 33 s.", "Its runs, timed or not, include those on the perfect crystal, and the semilocal search for the defect's structures."]}}